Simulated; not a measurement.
{"formula": "KAuAt4O12", "space_group": "C2", "property": "electric field gradients and quadrupole couplings", "method": {"name": "r²SCAN", "program": "dft", "known_error": "These runs use's own PAW data, which differ from the ground state's."}, "notes": ["The gradients are for atoms at rest. Vzz is the tensor's principal value of largest size. A coupling is the size of eQVzz/h, for the isotope's tabulated quadrupole moment Q (Stone, IAEA, INDC(NDS)-0833, 2021). A site's number counts its element's sites in the structure's order.", "Spin–orbit coupling is left out, which can move the gradients at and beside Au and At. In our tests it moved some heavy elements' by next to nothing, and Bi's in Bi₂Se₃ by over half.", "We haven't compared a gradient at At1 and At2 with measurement, so the known error doesn't cover it.", "The remaining notes are on the crystal's structure and ground state.", "Nearly all the compounds of At from which the hull is built are copies of like elements' compounds, so a missing competing phase is likelier than usual.", "Spin–orbit coupling, left out unless a result names it, is strong in At. In our r²SCAN tests it raised four astatides' formation energies by 0.2 eV per At atom, lowered KAtF₄'s by as much, and narrowed the astatides' gaps by up to 0.9 eV.", "In our tests on compounds of Rh, Ir, Pd, Pt or Au with oxygen or a halogen, the gap in r²SCAN was typically 30 to 50% narrower than HSE06's, which may itself be too wide.", "With spin–orbit coupling a gap in r²SCAN is usually too narrow, so it needn't be nearer the real one than the gap without."], "caution": "Some of these results are doubtful; see the notes after them.", "structure": {"cell": {"a": 12.847, "b": 5.551, "c": 7.921, "beta": 106.91}, "sites": [["K", "2a", 0, 0, 0], ["Au", "2b", 0, 0.8369, 0.5], ["At", "4c", 0.1715, 0.527, 0.3194], ["At", "4c", 0.172, 0.5187, 0.8275], ["O", "4c", 0.0236, 0.4295, 0.2121], ["O", "4c", 0.103, 0.8416, 0.7406], ["O", "4c", 0.1275, 0.8473, 0.4058], ["O", "4c", 0.1581, 0.3833, 0.5886], ["O", "4c", 0.1866, 0.7078, 0.1029], ["O", "4c", 0.1931, 0.2015, 0.1403]], "relaxed_in": "r²SCAN", "starting_structure": "a guess, made by putting other elements into another crystal's structure, with its cell estimated from like compounds, by learned potentials and a fit to DFT's volumes"}, "values": {"sites": {"K": {"Vzz_1e21_V_per_m2": -2.66, "asymmetry": 0.2, "isotope": "39K", "quadrupole_coupling_size_MHz": 3.88, "highest_NQR_line_MHz": 1.95}, "Au": {"Vzz_1e21_V_per_m2": 16.4, "asymmetry": 0.16, "Vzz_axis": "along b", "isotope": "197Au", "quadrupole_coupling_size_MHz": 217, "highest_NQR_line_MHz": 109}, "At1": {"Vzz_1e21_V_per_m2": -82.9, "asymmetry": 0.15}, "At2": {"Vzz_1e21_V_per_m2": -78.0, "asymmetry": 0.2}, "O1": {"Vzz_1e21_V_per_m2": 16.4, "asymmetry": 0.03, "isotope": "17O", "quadrupole_coupling_size_MHz": 10.2, "highest_NQR_line_MHz": 3.05}, "O2": {"Vzz_1e21_V_per_m2": -14.7, "asymmetry": 0.72, "isotope": "17O", "quadrupole_coupling_size_MHz": 9.11, "highest_NQR_line_MHz": 2.52}, "O3": {"Vzz_1e21_V_per_m2": -12.9, "asymmetry": 0.94, "isotope": "17O", "quadrupole_coupling_size_MHz": 7.96, "highest_NQR_line_MHz": 2.13}, "O4": {"Vzz_1e21_V_per_m2": 12.2, "asymmetry": 0.36, "isotope": "17O", "quadrupole_coupling_size_MHz": 7.56, "highest_NQR_line_MHz": 2.21}, "O5": {"Vzz_1e21_V_per_m2": 9.67, "asymmetry": 0.78, "isotope": "17O", "quadrupole_coupling_size_MHz": 5.99, "highest_NQR_line_MHz": 1.64}, "O6": {"Vzz_1e21_V_per_m2": 13.5, "asymmetry": 0.43, "isotope": "17O", "quadrupole_coupling_size_MHz": 8.34, "highest_NQR_line_MHz": 2.42}}}, "ground_state": {"method": "r²SCAN", "program": "dft", "energy_above_hull_meV_per_atom": 0, "magnetic_order": "none"}, "notes_on_the_results": {"notes": ["By Löwdin's projections in the DFT code, Au's d orbitals hold 8.97 electrons, and dxy + dx²−y² − (dxz + dyz)/2 − dz² is −0.72, with z along the axis of Vzz. These counts move charge from anions to cations, so they compare only between sites with like neighbours, and to about 0.03 electron. A positive imbalance makes Vzz more positive, but uneven p orbitals, which aren't counted, often outweigh it.", "The gradient at Au is less sure than the known error says. Those of linear gold(I) were 11 to 38% too small, and those of square-planar gold(III) up to 1.9 mm/s off, most of all where the measured one is near zero.", "Where the asymmetry is near 1, Vzz's sign and axis say little.", "The remaining notes are on the crystal's structure and ground state.", "The crystal's relaxation began in space group P1 with 18 atoms in the primitive cell, and ended within 0.03 Å of the higher symmetry of space group C2."]}, "run_times": {"this_property": ["r²SCAN single point with electric field gradients (18 atoms, 160 k-points): 85 s on 4 vCPUs (Intel Xeon).", "r²SCAN single point (18 atoms, 160 k-points): 51 s on 16 vCPUs (Intel Xeon).", "Together these used 19 vCPU-minutes."]}}